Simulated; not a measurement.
{"material": "amorphous SiO₂/largely crystalline HfO₂ with an oxide layer of 50% La and 50% Nb", "family": "dipole layers between amorphous silica and largely crystalline hafnia", "design": {"dopant": "La", "codopant": "Nb", "share": 50}, "added_cations_1e14_per_cm2": {"La": 3.63, "Nb": 3.63}, "method": "Learned potentials made this structure. NEP89 quenched the two films, and PET-MAD relaxed them, and then, with every mass set to 25 u, melted the middle of the stack at 5000 K, held it at 3200 K for 4.5 ps, cooled it to 1400 K in 9 ps and then to 100 K, and relaxed it. r²SCAN at 500 eV (PAW, Γ point, dipole correction) then relaxed it for up to 12 steps, towards 0.12 eV/Å. Atoms tagged 0 stayed where the potentials put them, and those tagged 2 moved as one body. The undoped stacks' and crystalline oxides' values were calculated beforehand in the DFT code, with the same PAW files. A threshold shift is the vacuum step of a blank, which is the same stack with a layer of HfO₂, less this stack's.", "check_against_measurements": "This method missed its check: for six elements, differences between mean shifts were 0.32 V off, where 0.25 was allowed and predicting no change gives 0.44. That supports a large change's direction, and not its size. The other quantities are unchecked. No measured shift was compared for Nb.", "limits": "There is no silicon channel, gate metal or fixed charge, and the layer was put at the interface by hand. The potentials have no explicit long-range electrostatics. PET-MAD's energies favour large dipoles more than r²SCAN's do, so it probably exaggerates differences between layers. The slab's free faces can set its gap. The melt's height is fixed by an assumed volume for each oxide, which the added thickness mostly repeats.", "note": "This is one small glass. Its step scatters from glass to glass by 0.6 to 1.2 V, depending on the layer, so only the mean of many is a prediction. A state's shares are as the DFT code divides it among the atoms, and another division would give other shares.", "zero_of_the_shifts": "The blank only adds HfO₂ to HfO₂, which should shift nothing, yet its vacuum step lies 0.26 ± 0.05 V from that of the stack with no layer, for an unknown cause. So the zero of these shifts is unsure by about that much, and those from the blank were mostly more negative than the measured ones.", "threshold_shift_of_all_cells_V": {"mean": -0.347, "standard_error": 0.067, "cells": 127, "mean_from_the_stack_with_no_layer": -0.077}, "r2SCAN": {"vacuum_step_hafnia_less_silica_eV": -2.362, "slab_gap_eV": 3.118, "highest_filled_state_shares": {"O": 0.95, "Si": 0.04, "Hf": 0.0, "Nb": 0.01, "La": 0.0}, "lowest_empty_state_shares": {"O": 0.32, "Si": 0.01, "Hf": 0.02, "Nb": 0.61, "La": 0.03}, "threshold_shift_V": 0.736, "largest_force_left_eV_per_angstrom": 0.098, "dopants": {"La": {"effective_coordination_number": 5.32, "oxygen_bond_angstrom": 2.46, "share_of_its_oxygens_on_Si": 0.52, "share_of_its_oxygens_on_Hf": 0.38}, "Nb": {"effective_coordination_number": 4.7, "oxygen_bond_angstrom": 1.918, "share_of_its_oxygens_on_Si": 0.4, "share_of_its_oxygens_on_Hf": 0.4}}, "Si_O_Si_bridges": 41, "oxygens_on_one_Si": 15, "O_O_bonds": 0}, "structure_from_the_learned_potentials": {"cell_angstrom": [10.5, 10.5, 30.0], "elements": "O Si O O O O O O O O O O O Si Si Si O O Si Si O O O O Si Si O Si Si O Si O Si O O O O Si O Si Si O O O Si O O O O O Si O O O O O O O Si O Si O Si O O Si Si Si Si O O O O Hf O O O Hf O O O Hf O O Hf O O Hf Hf O O Hf O O O O Hf O O O O Hf Hf O Hf O Hf Hf O Hf O O O Hf O O Hf O O Hf O O O Hf Hf O Hf O O O O Hf Hf O O Hf O O O O O Hf O O O O Nb Nb Nb La O La O O O O La O O O Nb La O O O O O O", "tags": "100110001110111100110010000011100110110001111101011010011110000111001100121121222111221122211111122121222221211212221121221121112212211221112221111111111111111111111111", "positions_angstrom": [[6.243, 2.147, 12.194], [8.002, 7.991, 6.288], [7.133, 3.147, 7.659], [7.876, 6.59, 9.771], [0.005, 5.059, 12.486], [8.863, 3.274, 5.751], [6.727, 7.056, 5.901], [1.797, 2.548, 8.738], [0.17, 5.344, 15.198], [2.932, 0.269, 16.505], [3.03, 8.137, 10.036], [3.029, 1.208, 6.824], [7.094, 4.266, 12.737], [0.146, 9.048, 13.76], [10.12, 3.534, 12.052], [3.29, 5.26, 12.675], [7.755, 9.486, 5.626], [6.931, 1.698, 5.402], [3.864, 2.608, 13.742], [2.351, 9.404, 17.135], [6.109, 5.636, 8.034], [7.339, 0.576, 7.762], [0.662, 3.014, 10.863], [2.779, 5.827, 8.64], [5.842, 5.8, 6.447], [6.678, 1.872, 8.529], [9.803, 2.257, 8.207], [6.895, 0.259, 6.204], [3.677, 9.633, 9.956], [0.128, 7.453, 13.525], [0.562, 5.918, 13.743], [10.271, 7.116, 8.419], [10.006, 3.238, 6.888], [2.564, 0.174, 10.437], [5.157, 3.307, 14.426], [5.298, 10.439, 6.206], [6.397, 4.433, 10.353], [7.124, 3.276, 11.27], [10.113, 4.796, 7.334], [2.876, 5.554, 7.04], [8.895, 7.682, 9.077], [7.115, 2.066, 10.023], [8.757, 3.375, 11.244], [4.946, 9.826, 11.033], [5.963, 4.628, 13.777], [3.533, 8.305, 17.111], [8.03, 8.326, 7.873], [2.924, 5.808, 11.226], [1.516, 6.285, 6.455], [1.566, 9.729, 13.972], [9.275, 10.137, 11.026], [4.183, 9.732, 8.372], [9.575, 9.396, 14.946], [0.881, 2.665, 6.239], [4.234, 6.1, 6.316], [9.286, 8.808, 10.139], [10.156, 9.822, 12.372], [2.23, 5.852, 13.778], [3.482, 6.598, 9.921], [3.01, 3.944, 6.846], [10.464, 6.344, 6.995], [6.355, 4.455, 5.632], [4.367, 0.51, 7.409], [0.328, 1.124, 16.349], [10.215, 0.783, 10.269], [6.43, 5.834, 9.588], [2.219, 2.569, 7.158], [7.271, 3.165, 6.046], [0.348, 2.14, 9.484], [5.105, 6.659, 10.056], [9.401, 7.14, 5.989], [5.075, 1.674, 8.312], [9.256, 7.468, 19.017], [9.219, 10.105, 24.17], [7.58, 9.942, 20.229], [2.271, 9.762, 18.805], [5.719, 8.642, 22.777], [7.559, 3.306, 19.161], [2.219, 0.864, 22.59], [2.22, 3.39, 22.778], [7.47, 0.899, 24.546], [9.215, 5.952, 20.451], [0.891, 8.72, 16.985], [7.268, 6.659, 17.438], [7.468, 7.523, 23.066], [3.968, 6.149, 24.538], [2.135, 7.172, 18.977], [4.022, 3.266, 19.219], [2.22, 10.107, 24.171], [3.97, 8.957, 24.598], [9.217, 0.859, 22.587], [5.806, 0.562, 20.384], [7.486, 4.699, 20.653], [2.142, 1.932, 18.86], [4.031, 1.163, 13.074], [7.449, 7.223, 20.856], [0.46, 3.376, 19.239], [3.97, 0.899, 24.541], [2.22, 8.64, 22.779], [7.777, 10.429, 11.576], [5.72, 6.116, 22.585], [2.241, 5.841, 20.536], [3.969, 2.274, 23.071], [9.219, 3.385, 22.782], [5.719, 4.858, 24.167], [7.466, 3.709, 24.596], [3.968, 7.525, 23.068], [0.465, 8.526, 19.25], [7.468, 8.957, 24.593], [7.317, 8.316, 18.848], [3.983, 9.985, 20.666], [0.47, 3.706, 24.596], [2.305, 4.541, 18.897], [5.72, 10.108, 24.17], [9.221, 8.636, 22.778], [0.466, 6.147, 24.546], [9.259, 0.658, 20.388], [3.888, 7.251, 20.955], [9.223, 6.109, 22.586], [2.232, 0.644, 20.481], [2.214, 6.113, 22.588], [3.97, 3.708, 24.596], [0.912, 3.494, 17.059], [3.978, 8.464, 19.278], [0.469, 7.52, 23.072], [5.566, 7.232, 19.088], [5.751, 5.834, 20.534], [9.745, 10.081, 18.547], [0.47, 8.956, 24.598], [7.469, 6.15, 24.538], [3.942, 2.005, 20.845], [2.219, 4.857, 24.17], [7.468, 2.272, 23.072], [0.473, 7.258, 20.93], [5.714, 4.51, 18.829], [0.47, 2.271, 23.07], [5.719, 3.391, 22.776], [0.511, 2.024, 20.882], [4.017, 4.71, 20.719], [5.552, 9.728, 18.68], [5.722, 0.865, 22.589], [9.219, 4.856, 24.17], [0.467, 0.897, 24.542], [4.422, 5.608, 16.669], [7.415, 3.682, 17.096], [9.307, 4.593, 18.888], [9.421, 10.329, 16.582], [6.007, 0.318, 12.306], [2.213, 2.099, 16.636], [1.695, 0.89, 12.37], [4.784, 5.603, 13.201], [9.48, 3.249, 15.596], [6.158, 10.314, 14.067], [0.494, 4.747, 20.732], [8.2, 1.17, 16.102], [6.724, 5.313, 15.027], [2.25, 5.975, 16.79], [2.6, 2.446, 14.807], [5.799, 1.936, 18.902], [7.495, 1.937, 20.882], [6.265, 5.282, 16.882], [6.012, 0.306, 16.424], [7.678, 9.376, 17.119], [10.274, 2.602, 13.372], [3.796, 2.892, 17.163], [3.193, 3.623, 12.644], [0.504, 9.968, 20.702], [9.254, 2.101, 18.949]]}, "structure_after_r2SCAN": {"cell_angstrom": [10.5, 10.5, 30.0], "elements": "O Si O O O O O O O O O O O Si Si Si O O Si Si O O O O Si Si O Si Si O Si O Si O O O O Si O Si Si O O O Si O O O O O Si O O O O O O O Si O Si O Si O O Si Si Si Si O O O O Hf O O O Hf O O O Hf O O Hf O O Hf Hf O O Hf O O O O Hf O O O O Hf Hf O Hf O Hf Hf O Hf O O O Hf O O Hf O O Hf O O O Hf Hf O Hf O O O O Hf Hf O O Hf O O O O O Hf O O O O Nb Nb Nb La O La O O O O La O O O Nb La O O O O O O", "tags": "100110001110111100110010000011100110110001111101011010011110000111001100121121222111221122211111122121222221211212221121221121112212211221112221111111111111111111111111", "positions_angstrom": [[6.555, 2.16, 12.33], [8.002, 7.991, 6.288], [7.133, 3.147, 7.659], [7.873, 6.598, 9.781], [0.071, 5.02, 12.402], [8.863, 3.274, 5.751], [6.727, 7.056, 5.901], [1.797, 2.548, 8.738], [0.247, 5.366, 15.1], [3.16, 0.21, 16.229], [3.089, 8.166, 10.05], [3.029, 1.208, 6.824], [7.202, 4.417, 12.581], [0.379, 8.991, 13.615], [10.175, 3.5, 11.979], [3.395, 5.291, 12.573], [7.755, 9.486, 5.626], [6.931, 1.698, 5.402], [4.08, 2.674, 13.567], [2.627, 9.324, 16.855], [6.109, 5.636, 8.034], [7.339, 0.576, 7.762], [0.732, 2.956, 10.846], [2.779, 5.827, 8.64], [5.842, 5.8, 6.447], [6.678, 1.872, 8.529], [9.803, 2.257, 8.207], [6.895, 0.259, 6.204], [3.759, 9.648, 9.956], [0.318, 7.412, 13.332], [0.657, 5.877, 13.634], [10.271, 7.116, 8.419], [10.006, 3.238, 6.888], [2.67, 0.211, 10.442], [5.292, 3.462, 14.295], [5.298, 10.439, 6.206], [6.429, 4.378, 10.276], [7.202, 3.282, 11.234], [10.113, 4.796, 7.334], [2.876, 5.554, 7.04], [8.895, 7.682, 9.077], [7.054, 2.004, 10.053], [8.834, 3.349, 11.136], [5.081, 9.862, 10.951], [6.08, 4.783, 13.621], [3.862, 8.287, 16.855], [8.03, 8.326, 7.873], [2.878, 5.873, 11.199], [1.516, 6.285, 6.455], [1.802, 9.642, 13.867], [9.419, 10.111, 10.986], [4.183, 9.732, 8.372], [9.794, 9.322, 14.793], [0.881, 2.665, 6.239], [4.234, 6.1, 6.316], [9.352, 8.768, 10.143], [10.373, 9.819, 12.281], [2.328, 5.746, 13.739], [3.492, 6.619, 9.894], [3.01, 3.944, 6.846], [10.464, 6.344, 6.995], [6.355, 4.455, 5.632], [4.367, 0.51, 7.409], [0.561, 1.053, 16.171], [10.302, 0.74, 10.186], [6.442, 5.819, 9.58], [2.219, 2.569, 7.158], [7.271, 3.165, 6.046], [0.372, 2.118, 9.453], [5.11, 6.616, 10.077], [9.401, 7.14, 5.989], [5.075, 1.674, 8.312], [9.54, 7.393, 18.782], [9.5, 10.003, 23.892], [7.856, 9.87, 19.991], [2.542, 9.697, 18.525], [6.0, 8.54, 22.499], [7.813, 3.221, 18.904], [2.5, 0.763, 22.312], [2.501, 3.288, 22.5], [7.75, 0.797, 24.268], [9.489, 5.86, 20.172], [1.202, 8.561, 16.743], [7.596, 6.553, 17.282], [7.749, 7.421, 22.789], [4.248, 6.048, 24.26], [2.426, 7.094, 18.718], [4.287, 3.193, 18.947], [2.5, 10.005, 23.894], [4.251, 8.856, 24.32], [9.498, 0.757, 22.309], [6.071, 0.478, 20.117], [7.764, 4.617, 20.385], [2.389, 1.848, 18.599], [4.261, 1.218, 12.941], [7.722, 7.132, 20.597], [0.728, 3.293, 18.985], [4.25, 0.797, 24.264], [2.5, 8.538, 22.501], [7.95, 10.43, 11.565], [6.001, 6.014, 22.307], [2.519, 5.753, 20.262], [4.25, 2.172, 22.793], [9.5, 3.283, 22.504], [6.0, 4.757, 23.889], [7.747, 3.607, 24.319], [4.248, 7.424, 22.79], [0.748, 8.438, 18.98], [7.749, 8.855, 24.315], [7.598, 8.234, 18.597], [4.238, 9.892, 20.413], [0.751, 3.604, 24.319], [2.572, 4.442, 18.66], [6.001, 10.006, 23.892], [9.502, 8.534, 22.501], [0.747, 6.045, 24.269], [9.535, 0.567, 20.113], [4.17, 7.157, 20.685], [9.503, 6.007, 22.308], [2.503, 0.552, 20.202], [2.494, 6.012, 22.31], [4.251, 3.607, 24.318], [1.167, 3.445, 16.837], [4.251, 8.385, 19.009], [0.75, 7.418, 22.794], [5.834, 7.156, 18.827], [6.016, 5.752, 20.265], [9.999, 9.98, 18.302], [0.751, 8.854, 24.32], [7.749, 6.048, 24.26], [4.219, 1.913, 20.563], [2.5, 4.756, 23.892], [7.749, 2.17, 22.794], [0.764, 7.168, 20.66], [5.973, 4.422, 18.609], [0.75, 2.169, 22.793], [6.0, 3.29, 22.498], [0.774, 1.934, 20.614], [4.288, 4.618, 20.473], [5.822, 9.651, 18.458], [6.003, 0.764, 22.312], [9.5, 4.755, 23.892], [0.748, 0.795, 24.264], [4.63, 5.55, 16.545], [7.605, 3.65, 16.839], [9.574, 4.501, 18.611], [9.611, 10.309, 16.369], [6.174, 0.333, 12.207], [2.445, 2.034, 16.414], [1.851, 0.929, 12.349], [4.87, 5.734, 13.071], [9.647, 3.239, 15.486], [6.268, 10.195, 13.921], [0.758, 4.663, 20.468], [8.376, 1.122, 15.901], [6.858, 5.49, 14.847], [2.457, 5.933, 16.503], [2.778, 2.472, 14.589], [6.083, 1.85, 18.635], [7.771, 1.861, 20.615], [6.487, 5.269, 16.688], [6.17, 0.194, 16.197], [7.904, 9.292, 16.886], [10.318, 2.584, 13.308], [4.075, 2.768, 16.91], [3.416, 3.661, 12.45], [0.788, 9.878, 20.437], [9.509, 2.01, 18.662]]}, "run_times": ["melt and quench of 2 cells with the learned potential PET-MAD, 64 runs (168 atoms): 2,417 to 5,120 s each on 4 vCPUs (AMD EPYC, Intel Xeon).", "r²SCAN relaxation, 127 runs (168 atoms): 125 to 1,059 s each on 16 vCPUs (AMD EPYC, Intel Xeon).", "HSE06 single point, 4 runs (168 atoms): 414 to 1,059 s each on 16 vCPUs (AMD EPYC, Intel Xeon)."]}